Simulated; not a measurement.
{"material": "amorphous Nb₁O₁.₈₂N₀.₄₅ on GaN", "family": "amorphous insulators on GaN and silicon carbide", "design": {"channel": "GaN", "host": "Nb", "guest": null, "share": 0.2, "nitrogen": 0.2}, "what": "one periodic stack of amorphous Nb₁O₁.₈₂N₀.₄₅ and GaN(0001), with two interfaces", "formula": "Ga120Nb33H18N137O66", "method": "Quenched from the melt with the learned potential PET-MAD, and partly relaxed in r²SCAN with the channel's inner planes held. The barriers use this stack's line-up, HSE06 edges for the channel, and dielectric-dependent PBE0 edges for the vibrating glass. The channel is two mirrored halves, whose backs are capped with hydrogen and face each other across a gap.", "check_against_measurements": {"summary": "Barriers for holes were compared with 18 photoemission values from three groups, mostly of simple oxides on GaN. A change of insulator within one group's values was 0.63 eV off, against 1.03 eV for predicting no change, but among the metal oxides alone it was hardly better than predicting no change. Barriers for electrons failed the same check (1.6 eV off, no better than no change), and oxynitrides, the interface's own dipole and the other properties are unchecked.", "properties": {"barrier for holes": {"bar": "missed, with an error in a change of 0.63 eV, where 0.5 was allowed and predicting no change gives 1.03", "least_change_taken_as_resolved": "0.65 eV"}}, "failed": {"barrier for electrons": "an error in a change of 1.63 eV, against a bar of 0.50 and 1.60 for predicting no change"}}, "known_limit": "Against 12 measured cases on GaN and SiC, ten of this method's conduction edges were within about 0.8 eV, as often high as low. MgO's was about 3 eV too low, and that of an oxide of Al and Ti 1.5 eV too high. So a change in the barrier for electrons between insulators was no better than predicting none.", "caveats": ["By our own rule, a cell is partly crystallised if its cations' strongest Bragg peak is over half a perfect crystal's. Glassy ones have 0.15 to 0.4 of it, and some lie between.", "The hybrid's gaps of these glasses can miss those of real films by about 2 eV either way. Silica's is 9.9 eV against a measured 8.9 (Afanas'ev and Stesmans, 2000), and MgO's barriers on GaN are 2.3 eV for holes and 0.1 for electrons, against a measured 1.2 and 2.8 (Supardan and colleagues, 2019)."], "quench_ps": 13.8, "partly_crystallised": false, "strongest_bragg_peak_of_the_cations": 0.208, "barriers_ev": {"electrons": 0.281, "holes": 0.307}, "r2scan_gap_at_one_k_point_ev": 0.075, "largest_force_left_ev_angstrom": 0.295, "structure_from_learned_potential": {"lattice_angstrom": [[9.567, 5.524, 0.0], [-9.567, 5.524, 0.0], [0.0, 0.0, 50.127]], "sites_fractional": [["Ga", 0.005, 0.5036, 0.5591], ["Ga", 0.1671, 0.8351, 0.5598], ["Ga", 0.0001, 0.0016, 0.5589], ["Ga", 0.1669, 0.3355, 0.5602], ["Ga", 0.3368, 0.6703, 0.5592], ["Ga", 0.3345, 0.1691, 0.5586], ["Ga", 0.501, 0.5006, 0.5589], ["Ga", 0.6652, 0.8329, 0.5616], ["Ga", 0.4992, 0.0049, 0.558], ["Ga", 0.6696, 0.3357, 0.5588], ["Ga", 0.8343, 0.6699, 0.5578], ["Ga", 0.8315, 0.1669, 0.5587], ["N", 0.1704, 0.6709, 0.547], ["N", 0.3314, 0.0012, 0.5464], ["N", 0.1669, 0.1707, 0.5472], ["N", 0.334, 0.5011, 0.5472], ["N", 0.5022, 0.8374, 0.5478], ["N", 0.5022, 0.3348, 0.5474], ["N", 0.6664, 0.6688, 0.5471], ["N", 0.8314, 0.9984, 0.548], ["N", 0.6674, 0.1699, 0.5458], ["N", 0.8367, 0.5021, 0.5467], ["N", 0.0013, 0.8356, 0.5466], ["N", 0.0002, 0.3341, 0.5474], ["Ga", 0.1673, 0.6676, 0.5077], ["Ga", 0.3328, 0.9998, 0.5075], ["Ga", 0.1666, 0.1675, 0.5078], ["Ga", 0.3331, 0.4998, 0.5079], ["Ga", 0.5007, 0.8338, 0.5081], ["Ga", 0.5004, 0.3335, 0.5077], ["Ga", 0.6666, 0.6674, 0.5078], ["Ga", 0.8326, 0.9991, 0.5081], ["Ga", 0.6669, 0.1673, 0.5072], ["Ga", 0.8339, 0.5, 0.5075], ["Ga", 0.0007, 0.8338, 0.5076], ["Ga", 0.0002, 0.3334, 0.5079], ["N", 0.0, 0.5, 0.4951], ["N", 0.1667, 0.8333, 0.4951], ["N", 0.0, 0.0, 0.4951], ["N", 0.1667, 0.3333, 0.4951], ["N", 0.3333, 0.6667, 0.4951], ["N", 0.3333, 0.1667, 0.4951], ["N", 0.5, 0.5, 0.4951], ["N", 0.6667, 0.8333, 0.4951], ["N", 0.5, 0.0, 0.4951], ["N", 0.6667, 0.3333, 0.4951], ["N", 0.8333, 0.6667, 0.4951], ["N", 0.8333, 0.1667, 0.4951], ["Ga", 0.0, 0.5, 0.4561], ["Ga", 0.1667, 0.8333, 0.4561], ["Ga", 0.0, 0.0, 0.4561], ["Ga", 0.1667, 0.3333, 0.4561], ["Ga", 0.3333, 0.6667, 0.4561], ["Ga", 0.3333, 0.1667, 0.4561], ["Ga", 0.5, 0.5, 0.4561], ["Ga", 0.6667, 0.8333, 0.4561], ["Ga", 0.5, 0.0, 0.4561], ["Ga", 0.6667, 0.3333, 0.4561], ["Ga", 0.8333, 0.6667, 0.4561], ["Ga", 0.8333, 0.1667, 0.4561], ["N", 0.1667, 0.6667, 0.4433], ["N", 0.3333, 1.0, 0.4433], ["N", 0.1667, 0.1667, 0.4433], ["N", 0.3333, 0.5, 0.4433], ["N", 0.5, 0.8333, 0.4433], ["N", 0.5, 0.3333, 0.4433], ["N", 0.6667, 0.6667, 0.4433], ["N", 0.8333, 1.0, 0.4433], ["N", 0.6667, 0.1667, 0.4433], ["N", 0.8333, 0.5, 0.4433], ["N", 0.0, 0.8333, 0.4433], ["N", 1.0, 0.3333, 0.4433], ["Ga", 0.1667, 0.6667, 0.4043], ["Ga", 0.3333, 1.0, 0.4043], ["Ga", 0.1667, 0.1667, 0.4043], ["Ga", 0.3333, 0.5, 0.4043], ["Ga", 0.5, 0.8333, 0.4043], ["Ga", 0.5, 0.3333, 0.4043], ["Ga", 0.6667, 0.6667, 0.4043], ["Ga", 0.8333, 1.0, 0.4043], ["Ga", 0.6667, 0.1667, 0.4043], ["Ga", 0.8333, 0.5, 0.4043], ["Ga", 0.0, 0.8333, 0.4043], ["Ga", 1.0, 0.3333, 0.4043], ["N", 0.0, 0.5, 0.3915], ["N", 0.1667, 0.8333, 0.3915], ["N", 0.0, 0.0, 0.3915], ["N", 0.1667, 0.3333, 0.3915], ["N", 0.3333, 0.6667, 0.3915], ["N", 0.3333, 0.1667, 0.3915], ["N", 0.5, 0.5, 0.3915], ["N", 0.6667, 0.8333, 0.3915], ["N", 0.5, 0.0, 0.3915], ["N", 0.6667, 0.3333, 0.3915], ["N", 0.8333, 0.6667, 0.3915], ["N", 0.8333, 0.1667, 0.3915], ["Ga", 0.0, 0.5, 0.3525], ["Ga", 0.1667, 0.8333, 0.3525], ["Ga", 0.0, 0.0, 0.3525], ["Ga", 0.1667, 0.3333, 0.3525], ["Ga", 0.3333, 0.6667, 0.3525], ["Ga", 0.3333, 0.1667, 0.3525], ["Ga", 0.5, 0.5, 0.3525], ["Ga", 0.6667, 0.8333, 0.3525], ["Ga", 0.5, 0.0, 0.3525], ["Ga", 0.6667, 0.3333, 0.3525], ["Ga", 0.8333, 0.6667, 0.3525], ["Ga", 0.8333, 0.1667, 0.3525], ["N", 0.1667, 0.6667, 0.3397], ["N", 0.3333, 1.0, 0.3397], ["N", 0.1667, 0.1667, 0.3397], ["N", 0.3333, 0.5, 0.3397], ["N", 0.5, 0.8333, 0.3397], ["N", 0.5, 0.3333, 0.3397], ["N", 0.6667, 0.6667, 0.3397], ["N", 0.8333, 1.0, 0.3397], ["N", 0.6667, 0.1667, 0.3397], ["N", 0.8333, 0.5, 0.3397], ["N", 0.0, 0.8333, 0.3397], ["N", 1.0, 0.3333, 0.3397], ["H", 0.3333, 1.0, 0.3194], ["H", 0.1667, 0.1667, 0.3194], ["H", 0.3333, 0.5, 0.3194], ["H", 0.5, 0.8333, 0.3194], ["H", 0.6667, 0.6667, 0.3194], ["H", 0.6667, 0.1667, 0.3194], ["H", 0.8333, 0.5, 0.3194], ["H", 0.0, 0.8333, 0.3194], ["H", 1.0, 0.3333, 0.3194], ["Ga", 0.0013, 0.5018, 0.0012], ["Ga", 0.1688, 0.8355, 0.9998], ["Ga", 0.9986, 0.0015, 0.9995], ["Ga", 0.1647, 0.3351, 0.0004], ["Ga", 0.3325, 0.6661, 0.0007], ["Ga", 0.3366, 0.1687, 0.0003], ["Ga", 0.4999, 0.5009, 0.002], ["Ga", 0.6634, 0.8349, 0.0039], ["Ga", 0.498, 1.0, 0.0003], ["Ga", 0.6665, 0.3359, 0.0001], ["Ga", 0.8318, 0.6672, 0.9999], ["Ga", 0.8352, 0.1705, 0.9993], ["N", 0.1672, 0.6685, 0.0129], ["N", 0.333, 0.0015, 0.013], ["N", 0.1667, 0.1676, 0.0113], ["N", 0.3316, 0.5004, 0.0131], ["N", 0.4959, 0.8331, 0.0138], ["N", 0.5009, 0.3351, 0.0137], ["N", 0.6664, 0.667, 0.0137], ["N", 0.8342, 0.0045, 0.0131], ["N", 0.6664, 0.1675, 0.0116], ["N", 0.8339, 0.5024, 0.0122], ["N", 0.0009, 0.8348, 0.0118], ["N", 0.9997, 0.3342, 0.0135], ["Ga", 0.1669, 0.6671, 0.0519], ["Ga", 0.3333, 0.0001, 0.0518], ["Ga", 0.1668, 0.1667, 0.0513], ["Ga", 0.3329, 0.5002, 0.0521], ["Ga", 0.4988, 0.8332, 0.0524], ["Ga", 0.5002, 0.3332, 0.0522], ["Ga", 0.6669, 0.6661, 0.0524], ["Ga", 0.8345, 0.0017, 0.052], ["Ga", 0.6669, 0.1667, 0.0513], ["Ga", 0.8334, 0.5004, 0.0517], ["Ga", 0.0004, 0.8336, 0.0513], ["Ga", 0.9999, 0.3332, 0.0521], ["N", 0.0, 0.5, 0.0646], ["N", 0.1667, 0.8333, 0.0646], ["N", 0.0, 0.0, 0.0646], ["N", 0.1667, 0.3333, 0.0646], ["N", 0.3333, 0.6667, 0.0646], ["N", 0.3333, 0.1667, 0.0646], ["N", 0.5, 0.5, 0.0646], ["N", 0.6667, 0.8333, 0.0646], ["N", 0.5, 0.0, 0.0646], ["N", 0.6667, 0.3333, 0.0646], ["N", 0.8333, 0.6667, 0.0646], ["N", 0.8333, 0.1667, 0.0646], ["Ga", 0.0, 0.5, 0.1036], ["Ga", 0.1667, 0.8333, 0.1036], ["Ga", 0.0, 0.0, 0.1036], ["Ga", 0.1667, 0.3333, 0.1036], ["Ga", 0.3333, 0.6667, 0.1036], ["Ga", 0.3333, 0.1667, 0.1036], ["Ga", 0.5, 0.5, 0.1036], ["Ga", 0.6667, 0.8333, 0.1036], ["Ga", 0.5, 0.0, 0.1036], ["Ga", 0.6667, 0.3333, 0.1036], ["Ga", 0.8333, 0.6667, 0.1036], ["Ga", 0.8333, 0.1667, 0.1036], ["N", 0.1667, 0.6667, 0.1164], ["N", 0.3333, 1.0, 0.1164], ["N", 0.1667, 0.1667, 0.1164], ["N", 0.3333, 0.5, 0.1164], ["N", 0.5, 0.8333, 0.1164], ["N", 0.5, 0.3333, 0.1164], ["N", 0.6667, 0.6667, 0.1164], ["N", 0.8333, 1.0, 0.1164], ["N", 0.6667, 0.1667, 0.1164], ["N", 0.8333, 0.5, 0.1164], ["N", 0.0, 0.8333, 0.1164], ["N", 1.0, 0.3333, 0.1164], ["Ga", 0.1667, 0.6667, 0.1554], ["Ga", 0.3333, 1.0, 0.1554], ["Ga", 0.1667, 0.1667, 0.1554], ["Ga", 0.3333, 0.5, 0.1554], ["Ga", 0.5, 0.8333, 0.1554], ["Ga", 0.5, 0.3333, 0.1554], ["Ga", 0.6667, 0.6667, 0.1554], ["Ga", 0.8333, 1.0, 0.1554], ["Ga", 0.6667, 0.1667, 0.1554], ["Ga", 0.8333, 0.5, 0.1554], ["Ga", 0.0, 0.8333, 0.1554], ["Ga", 1.0, 0.3333, 0.1554], ["N", 0.0, 0.5, 0.1682], ["N", 0.1667, 0.8333, 0.1682], ["N", 0.0, 0.0, 0.1682], ["N", 0.1667, 0.3333, 0.1682], ["N", 0.3333, 0.6667, 0.1682], ["N", 0.3333, 0.1667, 0.1682], ["N", 0.5, 0.5, 0.1682], ["N", 0.6667, 0.8333, 0.1682], ["N", 0.5, 0.0, 0.1682], ["N", 0.6667, 0.3333, 0.1682], ["N", 0.8333, 0.6667, 0.1682], ["N", 0.8333, 0.1667, 0.1682], ["Ga", 0.0, 0.5, 0.2072], ["Ga", 0.1667, 0.8333, 0.2072], ["Ga", 0.0, 0.0, 0.2072], ["Ga", 0.1667, 0.3333, 0.2072], ["Ga", 0.3333, 0.6667, 0.2072], ["Ga", 0.3333, 0.1667, 0.2072], ["Ga", 0.5, 0.5, 0.2072], ["Ga", 0.6667, 0.8333, 0.2072], ["Ga", 0.5, 0.0, 0.2072], ["Ga", 0.6667, 0.3333, 0.2072], ["Ga", 0.8333, 0.6667, 0.2072], ["Ga", 0.8333, 0.1667, 0.2072], ["N", 0.1667, 0.6667, 0.22], ["N", 0.3333, 1.0, 0.22], ["N", 0.1667, 0.1667, 0.22], ["N", 0.3333, 0.5, 0.22], ["N", 0.5, 0.8333, 0.22], ["N", 0.5, 0.3333, 0.22], ["N", 0.6667, 0.6667, 0.22], ["N", 0.8333, 1.0, 0.22], ["N", 0.6667, 0.1667, 0.22], ["N", 0.8333, 0.5, 0.22], ["N", 0.0, 0.8333, 0.22], ["N", 1.0, 0.3333, 0.22], ["H", 0.3333, 1.0, 0.2404], ["H", 0.1667, 0.1667, 0.2404], ["H", 0.3333, 0.5, 0.2404], ["H", 0.5, 0.8333, 0.2404], ["H", 0.6667, 0.6667, 0.2404], ["H", 0.6667, 0.1667, 0.2404], ["H", 0.8333, 0.5, 0.2404], ["H", 0.0, 0.8333, 0.2404], ["H", 1.0, 0.3333, 0.2404], ["Nb", 0.2217, 0.9396, 0.8462], ["O", 0.4031, 0.0379, 0.7623], ["O", 0.9336, 0.4492, 0.9145], ["O", 0.0223, 0.0036, 0.596], ["Nb", 0.0338, 0.6089, 0.8932], ["Nb", 0.7687, 0.6085, 0.6728], ["N", 0.4678, 0.8837, 0.9094], ["O", 0.0134, 0.4914, 0.9645], ["O", 0.4037, 0.6895, 0.8672], ["N", 0.6512, 0.6279, 0.6485], ["O", 0.4737, 0.4838, 0.9652], ["N", 0.6494, 0.4468, 0.6948], ["O", 0.1625, 0.0356, 0.7768], ["O", 0.9579, 0.6708, 0.7087], ["Nb", 0.1701, 0.1759, 0.8518], ["O", 0.3604, 0.5623, 0.6416], ["O", 0.2051, 0.3494, 0.6786], ["O", 0.3354, 0.6557, 0.5969], ["O", 0.5029, 0.5006, 0.5965], ["Nb", 0.5105, 0.2924, 0.9398], ["O", 0.1628, 0.3549, 0.9627], ["O", 0.7933, 0.7697, 0.696], ["N", 0.9035, 0.5907, 0.6482], ["N", 0.8912, 0.1519, 0.7462], ["O", 0.0677, 0.9752, 0.8295], ["N", 0.4353, 0.5607, 0.7059], ["N", 0.4734, 0.7736, 0.6786], ["Nb", 0.1808, 0.5138, 0.6156], ["O", 0.2713, 0.904, 0.8117], ["Nb", 0.8708, 0.2956, 0.7315], ["Nb", 0.5407, 0.2423, 0.6818], ["O", 0.5344, 0.0757, 0.6944], ["O", 0.3152, 0.8983, 0.6521], ["O", 0.3358, 0.6655, 0.9622], ["N", 0.675, 0.9756, 0.8751], ["N", 0.6945, 0.2609, 0.7442], ["Nb", 0.594, 0.7436, 0.7031], ["O", 0.6266, 0.6665, 0.8724], ["O", 0.9284, 0.3114, 0.695], ["O", 0.9648, 0.9841, 0.9624], ["O", 0.8296, 0.3186, 0.6377], ["O", 0.8786, 0.635, 0.8856], ["O", 0.1978, 0.62, 0.7029], ["Nb", 0.8607, 0.5216, 0.612], ["Nb", 0.3372, 0.8179, 0.9447], ["O", 0.8151, 0.6853, 0.9629], ["O", 0.1593, 0.3591, 0.5982], ["Nb", 0.773, 0.9691, 0.7588], ["O", 0.7305, 0.8239, 0.9139], ["O", 0.2254, 0.7308, 0.7599], ["O", 0.3453, 0.3159, 0.9241], ["O", 0.0173, 0.7721, 0.788], ["O", 0.375, 0.1791, 0.9643], ["O", 0.0575, 0.0401, 0.704], ["Nb", 0.1728, 0.0104, 0.6125], ["O", 0.1367, 0.8609, 0.7355], ["Nb", 0.1945, 0.174, 0.68], ["Nb", 0.6784, 0.5391, 0.8826], ["Nb", 0.5913, 0.1477, 0.7725], ["N", 0.8985, 0.8798, 0.7508], ["Nb", 0.991, 0.922, 0.7924], ["O", 0.1565, 0.0645, 0.6486], ["O", 0.4243, 0.5983, 0.912], ["O", 0.7974, 0.1531, 0.5952], ["O", 0.1767, 0.7193, 0.9153], ["O", 0.5437, 0.2097, 0.6463], ["O", 0.2653, 0.3675, 0.866], ["O", 0.6292, 0.016, 0.6413], ["N", 0.5963, 0.3932, 0.8574], ["Nb", 0.6602, 0.1554, 0.6151], ["Nb", 0.9924, 0.3546, 0.9414], ["O", 0.1072, 0.5181, 0.8707], ["Nb", 0.8044, 0.8336, 0.9485], ["Nb", 0.538, 0.6388, 0.6201], ["Nb", 0.8486, 0.1549, 0.8758], ["O", 0.1795, 0.058, 0.8753], ["O", 0.6641, 0.8341, 0.9671], ["Nb", 0.5044, 0.2323, 0.8376], ["O", 0.6976, 0.3468, 0.5971], ["N", 0.6295, 0.8471, 0.7337], ["Nb", 0.914, 0.4252, 0.6667], ["O", 0.7301, 0.2299, 0.8741], ["O", 0.1708, 0.4394, 0.9169], ["O", 0.8359, 0.6538, 0.5949], ["N", 0.3234, 0.1999, 0.8301], ["O", 0.4775, 0.9628, 0.9639], ["N", 0.4248, 0.0485, 0.8597], ["N", 0.0253, 0.5258, 0.5982], ["Nb", 0.3352, 0.4558, 0.94], ["O", 0.6015, 0.2441, 0.8048], ["O", 0.648, 0.0214, 0.7797], ["Nb", 0.2723, 0.5214, 0.8824], ["Nb", 0.5444, 0.0564, 0.8883], ["O", 0.1363, 0.7782, 0.8634], ["Nb", 0.4772, 0.9399, 0.6657], ["Nb", 0.1035, 0.6587, 0.7289], ["O", 0.6371, 0.7963, 0.5988], ["Nb", 0.5715, 0.7957, 0.8913], ["O", 0.111, 0.5048, 0.6527], ["O", 0.6151, 0.4653, 0.916], ["O", 0.527, 0.1673, 0.9161], ["O", 0.8673, 0.2072, 0.9626], ["O", 0.657, 0.3477, 0.9633], ["O", 0.8294, 0.9428, 0.7952], ["Nb", 0.3092, 0.5583, 0.6811], ["O", 0.5084, 0.0473, 0.5943], ["O", 0.9879, 0.1722, 0.8509], ["N", 0.3631, 0.2145, 0.6926], ["O", 0.9961, 0.4829, 0.7447], ["Nb", 0.9717, 0.86, 0.7198], ["N", 0.7528, 0.4083, 0.6875], ["O", 0.1989, 0.8319, 0.9633], ["Nb", 0.2268, 0.8916, 0.774], ["O", 0.9189, 0.1923, 0.909], ["O", 0.3167, 0.1589, 0.5959], ["O", 0.1685, 0.8554, 0.5972]]}, "structure_after_r2scan": {"lattice_angstrom": [[9.567, 5.524, 0.0], [-9.567, 5.524, 0.0], [0.0, 0.0, 50.127]], "sites_fractional": [["Ga", 0.0052, 0.5031, 0.5592], ["Ga", 0.1693, 0.8341, 0.5599], ["Ga", 0.0056, 0.9995, 0.5617], ["Ga", 0.1688, 0.335, 0.5598], ["Ga", 0.3368, 0.6698, 0.5585], ["Ga", 0.3369, 0.1675, 0.5593], ["Ga", 0.5023, 0.4996, 0.5592], ["Ga", 0.666, 0.8306, 0.5621], ["Ga", 0.5025, 0.0056, 0.5592], ["Ga", 0.6713, 0.3345, 0.56], ["Ga", 0.8353, 0.6678, 0.5582], ["Ga", 0.8353, 0.1661, 0.5591], ["N", 0.1705, 0.6695, 0.5463], ["N", 0.3353, 0.0012, 0.5464], ["N", 0.1691, 0.1689, 0.5477], ["N", 0.3359, 0.5007, 0.5468], ["N", 0.5044, 0.8379, 0.5477], ["N", 0.5042, 0.3338, 0.5474], ["N", 0.6675, 0.6676, 0.547], ["N", 0.8359, 0.9968, 0.5489], ["N", 0.671, 0.1696, 0.5462], ["N", 0.8367, 0.5002, 0.5465], ["N", 0.0026, 0.8344, 0.5469], ["N", 0.0019, 0.3336, 0.5471], ["Ga", 0.167, 0.6674, 0.5077], ["Ga", 0.3335, 0.9999, 0.5078], ["Ga", 0.1666, 0.1668, 0.5084], ["Ga", 0.3334, 0.4998, 0.5079], ["Ga", 0.5012, 0.8345, 0.5083], ["Ga", 0.5008, 0.3333, 0.5081], ["Ga", 0.6667, 0.6672, 0.508], ["Ga", 0.8337, 0.9988, 0.5089], ["Ga", 0.6672, 0.1674, 0.5077], ["Ga", 0.8337, 0.4996, 0.5078], ["Ga", 0.0008, 0.834, 0.5081], ["Ga", 0.0002, 0.3335, 0.508], ["N", 0.0, 0.5, 0.4951], ["N", 0.1667, 0.8333, 0.4951], ["N", 0.0, 0.0, 0.4951], ["N", 0.1667, 0.3333, 0.4951], ["N", 0.3333, 0.6667, 0.4951], ["N", 0.3333, 0.1667, 0.4951], ["N", 0.5, 0.5, 0.4951], ["N", 0.6667, 0.8333, 0.4951], ["N", 0.5, 0.0, 0.4951], ["N", 0.6667, 0.3333, 0.4951], ["N", 0.8333, 0.6667, 0.4951], ["N", 0.8333, 0.1667, 0.4951], ["Ga", 0.0, 0.5, 0.4561], ["Ga", 0.1667, 0.8333, 0.4561], ["Ga", 0.0, 0.0, 0.4561], ["Ga", 0.1667, 0.3333, 0.4561], ["Ga", 0.3333, 0.6667, 0.4561], ["Ga", 0.3333, 0.1667, 0.4561], ["Ga", 0.5, 0.5, 0.4561], ["Ga", 0.6667, 0.8333, 0.4561], ["Ga", 0.5, 0.0, 0.4561], ["Ga", 0.6667, 0.3333, 0.4561], ["Ga", 0.8333, 0.6667, 0.4561], ["Ga", 0.8333, 0.1667, 0.4561], ["N", 0.1667, 0.6667, 0.4433], ["N", 0.3333, 1.0, 0.4433], ["N", 0.1667, 0.1667, 0.4433], ["N", 0.3333, 0.5, 0.4433], ["N", 0.5, 0.8333, 0.4433], ["N", 0.5, 0.3333, 0.4433], ["N", 0.6667, 0.6667, 0.4433], ["N", 0.8333, 1.0, 0.4433], ["N", 0.6667, 0.1667, 0.4433], ["N", 0.8333, 0.5, 0.4433], ["N", 0.0, 0.8333, 0.4433], ["N", 1.0, 0.3333, 0.4433], ["Ga", 0.1667, 0.6667, 0.4043], ["Ga", 0.3333, 1.0, 0.4043], ["Ga", 0.1667, 0.1667, 0.4043], ["Ga", 0.3333, 0.5, 0.4043], ["Ga", 0.5, 0.8333, 0.4043], ["Ga", 0.5, 0.3333, 0.4043], ["Ga", 0.6667, 0.6667, 0.4043], ["Ga", 0.8333, 1.0, 0.4043], ["Ga", 0.6667, 0.1667, 0.4043], ["Ga", 0.8333, 0.5, 0.4043], ["Ga", 0.0, 0.8333, 0.4043], ["Ga", 1.0, 0.3333, 0.4043], ["N", 0.0, 0.5, 0.3915], ["N", 0.1667, 0.8333, 0.3915], ["N", 0.0, 0.0, 0.3915], ["N", 0.1667, 0.3333, 0.3915], ["N", 0.3333, 0.6667, 0.3915], ["N", 0.3333, 0.1667, 0.3915], ["N", 0.5, 0.5, 0.3915], ["N", 0.6667, 0.8333, 0.3915], ["N", 0.5, 0.0, 0.3915], ["N", 0.6667, 0.3333, 0.3915], ["N", 0.8333, 0.6667, 0.3915], ["N", 0.8333, 0.1667, 0.3915], ["Ga", 0.0, 0.5, 0.3525], ["Ga", 0.1667, 0.8333, 0.3525], ["Ga", 0.0, 0.0, 0.3525], ["Ga", 0.1667, 0.3333, 0.3525], ["Ga", 0.3333, 0.6667, 0.3525], ["Ga", 0.3333, 0.1667, 0.3525], ["Ga", 0.5, 0.5, 0.3525], ["Ga", 0.6667, 0.8333, 0.3525], ["Ga", 0.5, 0.0, 0.3525], ["Ga", 0.6667, 0.3333, 0.3525], ["Ga", 0.8333, 0.6667, 0.3525], ["Ga", 0.8333, 0.1667, 0.3525], ["N", 0.1667, 0.6667, 0.3397], ["N", 0.3333, 1.0, 0.3397], ["N", 0.1667, 0.1667, 0.3397], ["N", 0.3333, 0.5, 0.3397], ["N", 0.5, 0.8333, 0.3397], ["N", 0.5, 0.3333, 0.3397], ["N", 0.6667, 0.6667, 0.3397], ["N", 0.8333, 1.0, 0.3397], ["N", 0.6667, 0.1667, 0.3397], ["N", 0.8333, 0.5, 0.3397], ["N", 0.0, 0.8333, 0.3397], ["N", 1.0, 0.3333, 0.3397], ["H", 0.3333, 1.0, 0.3194], ["H", 0.1667, 0.1667, 0.3194], ["H", 0.3333, 0.5, 0.3194], ["H", 0.5, 0.8333, 0.3194], ["H", 0.6667, 0.6667, 0.3194], ["H", 0.6667, 0.1667, 0.3194], ["H", 0.8333, 0.5, 0.3194], ["H", 0.0, 0.8333, 0.3194], ["H", 1.0, 0.3333, 0.3194], ["Ga", 0.0009, 0.5003, 0.0006], ["Ga", 0.1698, 0.8344, 0.9988], ["Ga", 0.9981, 0.0001, 0.9989], ["Ga", 0.164, 0.3339, 0.0004], ["Ga", 0.3327, 0.6651, 0.0002], ["Ga", 0.3351, 0.1669, 0.9999], ["Ga", 0.4997, 0.4997, 0.0015], ["Ga", 0.6638, 0.8339, 0.0033], ["Ga", 0.498, 0.9982, 0.9997], ["Ga", 0.6644, 0.3333, 0.9989], ["Ga", 0.8318, 0.6667, 0.9993], ["Ga", 0.8347, 0.1694, 0.999], ["N", 0.1671, 0.6672, 0.0126], ["N", 0.3333, 0.0004, 0.0128], ["N", 0.1658, 0.1662, 0.0115], ["N", 0.3316, 0.4995, 0.0131], ["N", 0.4962, 0.8319, 0.0136], ["N", 0.5003, 0.3336, 0.0133], ["N", 0.6664, 0.6659, 0.0135], ["N", 0.8341, 0.0034, 0.0129], ["N", 0.6659, 0.1664, 0.0115], ["N", 0.8323, 0.5003, 0.0117], ["N", 0.0016, 0.8338, 0.0114], ["N", 0.9992, 0.3334, 0.0135], ["Ga", 0.1669, 0.6671, 0.0516], ["Ga", 0.3333, 0.9998, 0.0516], ["Ga", 0.1666, 0.1665, 0.0512], ["Ga", 0.3329, 0.5002, 0.052], ["Ga", 0.4988, 0.8332, 0.0522], ["Ga", 0.5002, 0.3331, 0.0519], ["Ga", 0.6669, 0.6661, 0.0522], ["Ga", 0.8344, 0.0017, 0.0518], ["Ga", 0.6667, 0.1666, 0.0511], ["Ga", 0.8329, 0.5, 0.0513], ["Ga", 0.0006, 0.8335, 0.051], ["Ga", 0.9998, 0.3332, 0.052], ["N", 0.0, 0.5, 0.0646], ["N", 0.1667, 0.8333, 0.0646], ["N", 0.0, 0.0, 0.0646], ["N", 0.1667, 0.3333, 0.0646], ["N", 0.3333, 0.6667, 0.0646], ["N", 0.3333, 0.1667, 0.0646], ["N", 0.5, 0.5, 0.0646], ["N", 0.6667, 0.8333, 0.0646], ["N", 0.5, 0.0, 0.0646], ["N", 0.6667, 0.3333, 0.0646], ["N", 0.8333, 0.6667, 0.0646], ["N", 0.8333, 0.1667, 0.0646], ["Ga", 0.0, 0.5, 0.1036], ["Ga", 0.1667, 0.8333, 0.1036], ["Ga", 0.0, 0.0, 0.1036], ["Ga", 0.1667, 0.3333, 0.1036], ["Ga", 0.3333, 0.6667, 0.1036], ["Ga", 0.3333, 0.1667, 0.1036], ["Ga", 0.5, 0.5, 0.1036], ["Ga", 0.6667, 0.8333, 0.1036], ["Ga", 0.5, 0.0, 0.1036], ["Ga", 0.6667, 0.3333, 0.1036], ["Ga", 0.8333, 0.6667, 0.1036], ["Ga", 0.8333, 0.1667, 0.1036], ["N", 0.1667, 0.6667, 0.1164], ["N", 0.3333, 1.0, 0.1164], ["N", 0.1667, 0.1667, 0.1164], ["N", 0.3333, 0.5, 0.1164], ["N", 0.5, 0.8333, 0.1164], ["N", 0.5, 0.3333, 0.1164], ["N", 0.6667, 0.6667, 0.1164], ["N", 0.8333, 1.0, 0.1164], ["N", 0.6667, 0.1667, 0.1164], ["N", 0.8333, 0.5, 0.1164], ["N", 0.0, 0.8333, 0.1164], ["N", 1.0, 0.3333, 0.1164], ["Ga", 0.1667, 0.6667, 0.1554], ["Ga", 0.3333, 1.0, 0.1554], ["Ga", 0.1667, 0.1667, 0.1554], ["Ga", 0.3333, 0.5, 0.1554], ["Ga", 0.5, 0.8333, 0.1554], ["Ga", 0.5, 0.3333, 0.1554], ["Ga", 0.6667, 0.6667, 0.1554], ["Ga", 0.8333, 1.0, 0.1554], ["Ga", 0.6667, 0.1667, 0.1554], ["Ga", 0.8333, 0.5, 0.1554], ["Ga", 0.0, 0.8333, 0.1554], ["Ga", 1.0, 0.3333, 0.1554], ["N", 0.0, 0.5, 0.1682], ["N", 0.1667, 0.8333, 0.1682], ["N", 0.0, 0.0, 0.1682], ["N", 0.1667, 0.3333, 0.1682], ["N", 0.3333, 0.6667, 0.1682], ["N", 0.3333, 0.1667, 0.1682], ["N", 0.5, 0.5, 0.1682], ["N", 0.6667, 0.8333, 0.1682], ["N", 0.5, 0.0, 0.1682], ["N", 0.6667, 0.3333, 0.1682], ["N", 0.8333, 0.6667, 0.1682], ["N", 0.8333, 0.1667, 0.1682], ["Ga", 0.0, 0.5, 0.2072], ["Ga", 0.1667, 0.8333, 0.2072], ["Ga", 0.0, 0.0, 0.2072], ["Ga", 0.1667, 0.3333, 0.2072], ["Ga", 0.3333, 0.6667, 0.2072], ["Ga", 0.3333, 0.1667, 0.2072], ["Ga", 0.5, 0.5, 0.2072], ["Ga", 0.6667, 0.8333, 0.2072], ["Ga", 0.5, 0.0, 0.2072], ["Ga", 0.6667, 0.3333, 0.2072], ["Ga", 0.8333, 0.6667, 0.2072], ["Ga", 0.8333, 0.1667, 0.2072], ["N", 0.1667, 0.6667, 0.22], ["N", 0.3333, 1.0, 0.22], ["N", 0.1667, 0.1667, 0.22], ["N", 0.3333, 0.5, 0.22], ["N", 0.5, 0.8333, 0.22], ["N", 0.5, 0.3333, 0.22], ["N", 0.6667, 0.6667, 0.22], ["N", 0.8333, 1.0, 0.22], ["N", 0.6667, 0.1667, 0.22], ["N", 0.8333, 0.5, 0.22], ["N", 0.0, 0.8333, 0.22], ["N", 1.0, 0.3333, 0.22], ["H", 0.3333, 1.0, 0.2404], ["H", 0.1667, 0.1667, 0.2404], ["H", 0.3333, 0.5, 0.2404], ["H", 0.5, 0.8333, 0.2404], ["H", 0.6667, 0.6667, 0.2404], ["H", 0.6667, 0.1667, 0.2404], ["H", 0.8333, 0.5, 0.2404], ["H", 0.0, 0.8333, 0.2404], ["H", 1.0, 0.3333, 0.2404], ["Nb", 0.2102, 0.9362, 0.8467], ["O", 0.3678, 0.0217, 0.7608], ["O", 0.9303, 0.4419, 0.9144], ["O", 0.0456, 0.0006, 0.5978], ["Nb", 0.0308, 0.6031, 0.8928], ["Nb", 0.7723, 0.6113, 0.6738], ["N", 0.4682, 0.8793, 0.9093], ["O", 0.0111, 0.4895, 0.9641], ["O", 0.4008, 0.683, 0.8666], ["N", 0.6514, 0.6224, 0.648], ["O", 0.4728, 0.4838, 0.9649], ["N", 0.6622, 0.4516, 0.6971], ["O", 0.1373, 0.0314, 0.7768], ["O", 0.9432, 0.6896, 0.7041], ["Nb", 0.1601, 0.1746, 0.8513], ["O", 0.3599, 0.5616, 0.6399], ["O", 0.2163, 0.3662, 0.6781], ["O", 0.3299, 0.6582, 0.5955], ["O", 0.5014, 0.4959, 0.5963], ["Nb", 0.4969, 0.2777, 0.9386], ["O", 0.1603, 0.3517, 0.9631], ["O", 0.7829, 0.7822, 0.6931], ["N", 0.9119, 0.5998, 0.6487], ["N", 0.872, 0.1715, 0.7467], ["O", 0.0503, 0.9745, 0.8297], ["N", 0.4348, 0.5906, 0.7042], ["N", 0.4524, 0.784, 0.6728], ["Nb", 0.1839, 0.5131, 0.6146], ["O", 0.2387, 0.8904, 0.8111], ["Nb", 0.8402, 0.295, 0.7266], ["Nb", 0.5457, 0.2306, 0.6931], ["O", 0.4713, 0.0265, 0.697], ["O", 0.3054, 0.9362, 0.6442], ["O", 0.3362, 0.6623, 0.962], ["N", 0.676, 0.9698, 0.8742], ["N", 0.6437, 0.2321, 0.7328], ["Nb", 0.589, 0.7698, 0.6975], ["O", 0.6184, 0.6509, 0.8729], ["O", 0.919, 0.296, 0.6926], ["O", 0.9641, 0.9831, 0.9621], ["O", 0.8306, 0.3303, 0.6381], ["O", 0.8685, 0.6141, 0.8831], ["O", 0.1638, 0.6124, 0.7003], ["Nb", 0.8636, 0.5205, 0.6134], ["Nb", 0.3389, 0.815, 0.9439], ["O", 0.8134, 0.6832, 0.9625], ["O", 0.1609, 0.3579, 0.597], ["Nb", 0.7585, 0.9825, 0.7561], ["O", 0.7277, 0.8181, 0.9137], ["O", 0.1851, 0.7172, 0.7585], ["O", 0.3385, 0.3124, 0.924], ["O", 0.9812, 0.7703, 0.7875], ["O", 0.3598, 0.1718, 0.9638], ["O", 0.0579, 0.0569, 0.7025], ["Nb", 0.1996, 0.0096, 0.6152], ["O", 0.1067, 0.8579, 0.7347], ["Nb", 0.2078, 0.1937, 0.6808], ["Nb", 0.6688, 0.5206, 0.8802], ["Nb", 0.5558, 0.1294, 0.766], ["N", 0.8798, 0.8932, 0.7488], ["Nb", 0.967, 0.9272, 0.7936], ["O", 0.1838, 0.1017, 0.6483], ["O", 0.4179, 0.5944, 0.9122], ["O", 0.8157, 0.1569, 0.596], ["O", 0.1759, 0.7099, 0.9152], ["O", 0.5549, 0.1871, 0.6567], ["O", 0.2628, 0.3654, 0.8662], ["O", 0.6345, 0.0172, 0.6423], ["N", 0.592, 0.3818, 0.8529], ["Nb", 0.6811, 0.1585, 0.6167], ["Nb", 0.9899, 0.351, 0.9411], ["O", 0.1013, 0.5115, 0.8706], ["Nb", 0.8039, 0.8323, 0.9479], ["Nb", 0.5394, 0.6342, 0.6204], ["Nb", 0.8435, 0.1516, 0.877], ["O", 0.17, 0.0558, 0.8746], ["O", 0.6636, 0.8319, 0.9667], ["Nb", 0.4883, 0.2224, 0.8329], ["O", 0.6999, 0.344, 0.5975], ["N", 0.6287, 0.8834, 0.7266], ["Nb", 0.9234, 0.4363, 0.6681], ["O", 0.7207, 0.2245, 0.8779], ["O", 0.1667, 0.4343, 0.9172], ["O", 0.8326, 0.6461, 0.5947], ["N", 0.3085, 0.1971, 0.8282], ["O", 0.4785, 0.9596, 0.9635], ["N", 0.4222, 0.0469, 0.8567], ["N", 0.0237, 0.5233, 0.5976], ["Nb", 0.332, 0.4537, 0.9403], ["O", 0.5716, 0.2303, 0.7979], ["O", 0.6091, 0.0039, 0.7755], ["Nb", 0.2688, 0.5182, 0.8824], ["Nb", 0.5383, 0.053, 0.8865], ["O", 0.133, 0.7758, 0.8648], ["Nb", 0.4601, 0.9633, 0.6619], ["Nb", 0.0742, 0.66, 0.7265], ["O", 0.6353, 0.7921, 0.5985], ["Nb", 0.5682, 0.7912, 0.8909], ["O", 0.1137, 0.5108, 0.6507], ["O", 0.6033, 0.4406, 0.9132], ["O", 0.4949, 0.1448, 0.9151], ["O", 0.8632, 0.2043, 0.9626], ["O", 0.6442, 0.3312, 0.9623], ["O", 0.8126, 0.9573, 0.7933], ["Nb", 0.3033, 0.5765, 0.6793], ["O", 0.5282, 0.0542, 0.595], ["O", 0.9828, 0.1796, 0.8512], ["N", 0.3751, 0.2292, 0.6957], ["O", 0.9442, 0.4851, 0.7402], ["Nb", 0.9562, 0.8769, 0.718], ["N", 0.761, 0.4156, 0.6886], ["O", 0.2, 0.8299, 0.9625], ["Nb", 0.1873, 0.8774, 0.7744], ["O", 0.9179, 0.1846, 0.9099], ["O", 0.3342, 0.1554, 0.5963], ["O", 0.1828, 0.8546, 0.5962]]}, "definitions": "The barrier for holes is the channel's valence edge less the insulator's, and that for electrons is the insulator's conduction edge less the channel's. By our own rule, the glass's valence edge passes over one filled level for every 20 anions, which in oxides usually puts it 0.2 to 0.7 eV under the highest, and with nitrogen can put it further. Its conduction edge passes over up to as many empty levels that are spread over fewer than ten atoms.", "run_times": ["r²SCAN and HSE06 on the channel's crystal (4 atoms): 11 s on 16 vCPUs (Intel Xeon).", "melt, quench and vibrations of the glass with PET-MAD, 6 runs (101 atoms): 862 to 1,415 s each on 4 vCPUs (AMD EPYC, Intel Xeon).", "r²SCAN relaxation of the glass in the DFT code, 6 runs (101 atoms): 266 to 658 s each on 16 vCPUs (AMD EPYC).", "levels of the glass in the DFT code, once with HSE06 and twice with dielectric-dependent PBE0, 6 runs (101 atoms): 251 to 495 s each on 16 vCPUs (AMD EPYC, Intel Xeon).", "melt and quench of the insulator on the channel with PET-MAD, 10 runs (284 atoms): 994 to 1,661 s each on 16 vCPUs (AMD EPYC, Intel Xeon).", "r²SCAN relaxation of the stack in the DFT code, 10 runs (374 atoms): 409 to 1,223 s each on 16 vCPUs (AMD EPYC, Intel Xeon)."]}